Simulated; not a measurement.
{"formula": "Cu3SeCl2", "space_group": "Cc", "property": "plasma frequency and Fermi velocity", "method": {"name": "r²SCAN", "program": "The DFT code and BoltzTraP2 26.3.1", "known_error": "In our tests on 28 metals, its plasma frequencies missed the measured ones by 13% in the median and were mostly too high, most of all in the magnets Fe and FeSn, at 1.7 and 2.6 times the measured."}, "notes": ["BoltzTraP2 interpolated the bands from 265 irreducible k-points. The sums over the Fermi surface are at 300 K, without spin–orbit coupling. The plasma frequency is Drude's, unscreened. All electrons are taken to have one mean free path λ, which isn't calculated. Correlations that make electrons heavier are left out.", "The remaining notes are on the crystal's structure and ground state.", "r²SCAN binds monovalent Cu in halides too weakly against divalent Cu and the metal, by 0.3 to 0.5 eV for each Cu atom in our tests against measurement. So it makes the real CuCl, CuBr and CuI unstable, and halides with less Cu too stable."], "structure": {"cell": {"a": 6.711, "b": 11.567, "c": 6.531, "beta": 109.15}, "sites": [["Cu", "4a", 0, 0.0824, 0], ["Cu", "4a", 0.0009, 0.2475, 0.5057], ["Cu", "4a", 0.0202, 0.4162, 0.9957], ["Se", "4a", 0.3819, 0.4181, 0.1233], ["Cl", "4a", 0.3779, 0.0821, 0.1171], ["Cl", "4a", 0.3805, 0.2462, 0.6208]], "relaxed_in": "r²SCAN", "starting_structure": "a calculated one from the Alexandria database"}, "values": {"plasma_frequency_eV": 1.94, "rms_fermi_velocity_1e5_m_per_s": 2.16, "resistivity_times_mean_free_path_1e-16_ohm_m2": 30.0, "lowest_plasma_frequency_eV": 1.67, "highest_plasma_frequency_eV": 2.29, "resistivity_times_mean_free_path_along_best_axis_1e-16_ohm_m2": 21.4, "resistivity_times_mean_free_path_along_worst_axis_1e-16_ohm_m2": 41.7}, "ground_state": {"method": "r²SCAN", "program": "dft", "energy_above_hull_meV_per_atom": 50, "magnetic_order": "none"}, "notes_on_the_results": {"notes": ["The plasma frequency is 2.29 eV at 10° from c, 1.80 along b and 1.67 at 10° from the normal to the bc plane, with a root mean square of 1.94. On their own k-mesh, these sums have 0.61 states per eV and atom at the Fermi level.", "The resistivity times λ is 21.4 × 10⁻¹⁶ Ω m² at 9° from c, 34.0 along b and 41.7 at 9° from the normal to the bc plane, with a harmonic mean of 30.0."]}, "run_times": {"this_property": ["r²SCAN single point with band energies, 3 runs (12 atoms, 192 k-points): from 31 s (bands at 94 k-points) to 62 s (bands at 320 k-points) on 16 vCPUs (Intel Xeon), summing to 2.2 min.", "BoltzTraP2, band interpolation and Boltzmann transport, 2 runs (12 atoms, 5 bands): 4 s (94 irreducible k-points) and 4 s (265 irreducible k-points) on 4 vCPUs (AMD EPYC).", "Together these used 36 vCPU-minutes."]}}